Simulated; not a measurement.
{"formula": "C10H10Br2Cl4CuN2", "space_group": "C2/c", "property": "Bader charges", "method": {"name": "r²SCAN+rVV10, with Bader's analysis of the density", "program": "our DFT code", "known_error": "In our tests on over 100 crystals, our DFT code's and VASP's mean charges of an element differed by 0.01 e in the median, and by about 0.3 e at most, in perchlorates, where our DFT code's match a calculation with all the electrons."}, "notes": ["Sites are numbered by element in the order of the structure's list, and are given only where an element's atoms differ by 0.05 e or more.", "A Bader charge is not an oxidation state: in a salt it's usually smaller, and in an alloy it also counts how the atoms share the space.", "Our own script averages the atoms' charges, and gives any maximum of the density on a bond between two like atoms of a non-metal or metalloid to those atoms.", "The remaining notes are on the crystal's structure and ground state.", "r²SCAN binds monovalent Cu in halides too weakly against divalent Cu and the metal, by 0.3 to 0.5 eV for each Cu atom in our tests against measurement. So it makes the real CuCl, CuBr and CuI unstable, and halides with less Cu too stable.", "Without a U, the gap in r²SCAN+rVV10 of a compound with moments on an open d shell can be several times too narrow.", "r²SCAN+rVV10 can choose the wrong magnetic order, or give one to a crystal that really has none."], "caution": "The crystal's structure or ground state is in some doubt; see the notes after the results.", "structure": {"cell": {"a": 13.722, "b": 9.601, "c": 12.387, "beta": 93.42}, "sites": [["N", "8f", 0.2187, 0.1137, 0.4175], ["H", "8f", 0.0257, 0.2565, 0.0051], ["H", "8f", 0.0552, 0.3527, 0.3354], ["H", "8f", 0.0559, 0.0679, 0.6041], ["H", "8f", 0.2179, 0.2521, 0.2904], ["H", "8f", 0.2145, 0.4253, 0.6058], ["Cu", "4e", 0, 0.6699, 0.25], ["C", "8f", 0.0437, 0.2152, 0.4722], ["C", "8f", 0.0881, 0.269, 0.383], ["C", "8f", 0.0884, 0.1092, 0.5335], ["C", "8f", 0.1766, 0.2158, 0.3569], ["C", "8f", 0.1773, 0.0594, 0.5035], ["Br", "8f", 0.2467, 0.0811, 0.0788], ["Cl", "8f", 0.0902, 0.4883, 0.6643], ["Cl", "8f", 0.1178, 0.1794, 0.8027]], "relaxed_in": "r²SCAN+rVV10", "starting_structure": "a measured one from the Crystallography Open Database"}, "values": {"mean_charges_e": {"N": -1.36, "H": 0.22, "Cu": 0.97, "C": 0.2, "Br": 0.07, "Cl": -0.64}, "charges_of_unlike_sites_e": {"H1": 0.12, "H2": 0.15, "H3": 0.14, "H4": 0.16, "H5": 0.52, "C1": -0.01, "C2": 0.03, "C3": 0.06, "C4": 0.45, "C5": 0.46}, "mean_basin_volumes_Å3": {"N": 12.9, "H": 5.1, "Cu": 12.9, "C": 10.6, "Br": 35.5, "Cl": 32.6}}, "ground_state": {"method": "r²SCAN+rVV10", "program": "our DFT code", "energy_above_hull_meV_per_atom": 221, "magnetic_order": "ferromagnetic", "kind_of_order_is_decided_in_this_method": false}, "notes_on_the_results": {"notes": ["The basins leave out 3% of the cell, where the density is under 0.001 electrons per bohr³.", "The remaining notes are on the crystal's structure and ground state.", "Its cell's c ends 10% shorter than in the measured structure from which it began. The calculation leaves out thermal and zero-point expansion.", "The magnetic order is undecided, since the lowest states are too close to rank with confidence. The spins lie 7.0 Å or more apart and hardly couple, so they would be paramagnetic at all but the lowest temperatures."]}, "run_times": {"this_property": ["Our DFT code, r²SCAN+rVV10 single point with Bader charges (58 atoms, 48 k-points, spin-polarised): 2.9 min on 16 vCPUs (Intel Xeon)."]}}